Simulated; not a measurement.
{"title": "On bare bixbyite Sc₂O₃(111), one Sc atom takes 2 CF₃COO", "sort": "removal by an acid", "process": "A model of a step in thermal atomic layer etching. Materials and reagents are varied systematically, so this pair needn't be a known or workable etch.", "surface": "bare bixbyite Sc₂O₃(111). The reacting atom is one of the top Sc atoms, chosen for its low coordination. It starts with 5 O as neighbours.", "notation": "Each energy is that of its equation's right side less the left, so it's negative where energy is released. What isn't in square brackets is a gas.", "series": [{"series": "On oxides, a metal atom takes 2 CF₃COO", "what_changes": "the surface", "here": "bare bixbyite Sc₂O₃(111)"}, {"series": "On the (111) face of a bixbyite oxide, a metal atom takes 2 CF₃COO", "what_changes": "the compound", "here": "Sc₂O₃"}, {"series": "On bare bixbyite Sc₂O₃(111), one Sc atom takes 2 of an anionic ligand", "what_changes": "the ligand", "here": "CF₃COO"}, {"series": "On bare bixbyite Sc₂O₃(111), one Sc atom takes one CF₃COO after another", "what_changes": "their number", "here": 2}], "method": {"slab": "The slab was cut from the crystal, at r²SCAN+rVV10's lattice, as a stoichiometric and nonpolar one whose ending the learned potential PET-MAD chose. Both its sides were relaxed in r²SCAN+rVV10 before its lowest atoms were held. For this record DFT relaxed all but the 34 held atoms of the slab's 120 (Sc₄₈O₇₂), in a periodic cell of 13.88 by 13.88 Å at 60° (1.67 nm²) that is 27.5 Å high.", "dft": "Plane-wave PAW DFT in our DFT code, with a cutoff of 570 eV (around which the plane waves fade out), the Γ point alone, Gaussian smearing of 0.02 eV and a dipole correction. Each gas is one molecule in a box, at the same cutoff. Structures were converged on r²SCAN+rVV10's own forces, to 0.03 eV/Å unless a doubt says otherwise, by our optimiser, in which a learned potential only chooses the next point. Each energy is then a single point with a search for lower electronic states, magnetic ones included. The values in HSE06-D3(BJ), rev-vdW-DF2, RPBE and ωB97M-V are such single points on r²SCAN+rVV10's structures, and not those methods' own minima or saddles. RPBE has no dispersion term, so can put a state that dispersion binds, as it does a large adsorbed molecule, far too high.", "search": "Each changed surface was searched with the potential PET-MAD-S 1.6, learned from r²SCAN without spin, with D3(BJ) added, in 432 to 624 relaxations from random starts, short hot dynamics, ligands placed anew, hops of anions and hops of protons. Only forms in which every ligand is whole and bonded to the reacting atom, and no other metal atom has moved by over 1.6 Å, were counted. Those counts include a deeper search, from new starts and with more moves of anions, for the surface with 1 CF₃COO on its Sc atom and 1 H on its O atoms and the surface with 2 CF₃COO on its Sc atom and 2 H on its O atoms. For the surface with 2 CF₃COO on its Sc atom and 2 H on its O atoms, DFT also relaxed a form that was found from another start. Molecules' shapes and spins were searched with the learned potential OrbMol-v2. DFT relaxed the lowest one or few of each, and its own lowest is given. A lower form may exist."}, "known_errors": ["This sort missed our check against whether acetylacetone etches oxide powders continuously, a little or not at all, which tests only an order. Over 9 cases, the energy of an atom's whole removal from one flat face in r²SCAN+rVV10 put 7 of 20 like pairs (35%) in the measured order, where the mark was 75% and chance gives 50%. So these energies alone don't tell which oxides an acid etches. No other acid was tested. Split afterwards, 4 of 6 pairs of one valence were right, but only 3 of the other 14. The likely reason is that these energies lack the entropy of the gas that is used up, and so favour a metal that takes more ligands.", "A search with twice the effort and another seed led DFT to a form of one of the changed surfaces over 0.1 eV lower in 11 of 46 repeated cases (by up to 1.33 eV). Those repeats were made without any deeper search. On halides, slabs with 1.5 to 2.1 times the atoms changed 12 cases' energies by 0.076 eV on average (2.1% of their mean size), and by at most 0.22. VASP, on the same structures and where it found the same total moments, changed 26 cases' energies by 0.035 eV on average (1.3% of their mean size), and by at most 0.18. A finer k-mesh changed 24 cases' energies by 0.007 eV on average (0.2% of their mean size), and by at most 0.08.", "With two or more ligands on the atom, one search alone can miss a far lower form. ", "Molecules and crystals passed our check of the changes between like cases, against measured or tabulated enthalpies, which include the vibrations that these energies lack. r²SCAN+rVV10's mean errors, with their shares of the enthalpies' mean size, were 0.17 eV (5%) for 19 sublimations of halides, 0.10 eV (9%) for 13 gaseous dimers and adducts, 0.31 eV (33%) for 9 gas reactions that each exchange two to four F for Cl (half of it from InF₃ alone) and 0.33 eV (35%) for 4 reactions that form gaseous acetylacetonates. In the first two groups its values mostly lie above the enthalpies. On r²SCAN+rVV10's structures the four shares were 4, 8, 50 and 52% in HSE06-D3(BJ); 11, 10, 39 and 46% in rev-vdW-DF2; 43, 42, 41 and 53% in RPBE; 4, 5, 35 and 24% in ωB97M-V.", "Energies are electronic ones, extrapolated to no smearing, with no zero-point, thermal or entropy terms and no spin–orbit coupling. They hold for this slab and coverage, and the slab's size wasn't varied for this case.", "These are differences between minima. No barrier was calculated, nor any decomposition of the ligands, and each gas is the one written molecule, though some would condense or form larger ones."], "values": [{"quantity": "energy to take up the last ligand from its acid", "definition": "[the surface with 1 CF₃COO on its Sc atom and 1 H on its O atoms] + CF₃COOH → [the surface with 2 CF₃COO on its Sc atom and 2 H on its O atoms]", "eV": {"r²SCAN+rVV10": -2.05, "HSE06-D3(BJ)": -1.96, "rev-vdW-DF2": -1.77, "RPBE": -0.97, "ωB97M-V": -2.08}, "agreement": "The 4 methods with dispersion agree on the sign, and span 0.31 eV, or 15% of r²SCAN+rVV10's value. RPBE, without dispersion, has the same sign as r²SCAN+rVV10."}], "notes": ["In the search for the surface with 1 CF₃COO on its Sc atom and 1 H on its O atoms, the learned potential met a form 0.62 eV below its own lowest, in which a ligand was no longer bonded to the reacting atom, and which DFT didn't calculate. That form was passed over, so the state may be metastable.", "In the search for the surface with 2 CF₃COO on its Sc atom and 2 H on its O atoms, the learned potential met a form 0.79 eV below the given one, in which a ligand was no longer bonded to the reacting atom, and which DFT didn't calculate. That form was passed over, so the state may be metastable.", "With 2 CF₃COO, 1 of the surface's own O has changed site. That state's energy includes this, on which the methods can differ much."], "states": {"about": "All of these are r²SCAN+rVV10's, unless a key names another method. An atom's number is its place in the cell, and a bonded neighbour is any atom within about 1.3 times the sum of the covalent radii. A slab's gap and edges are those of the whole thin slab at its k-points, surface states and underside included, so they aren't the material's own. The dipole is the whole cell's, and is positive where its positive end is on top. Numbers differ from state to state. Positions are those of the reacting atom, its ligands and their bonded neighbours, or of the atoms around a vacancy, with the vacuum along +z.", "each": [{"state": "the starting surface", "formula": "Sc₄₈O₇₂", "bonded_neighbours_Å": {"Sc23": "O100 2.03, O74 2.04, O104 2.08, O101 2.09, O83 2.23"}, "bonds_that_tie_it_to_the_surface_Å": {"Sc23": [2.03, 2.04, 2.08, 2.09, 2.23]}, "bader_charges_e": {"Sc23": 2.08}, "gap_eV": {"r²SCAN+rVV10": 4.13, "HSE06-D3(BJ)": 5.11}, "band_edges_from_the_vacuum_eV": {"r²SCAN+rVV10": {"highest_filled": -6.4, "lowest_empty": -2.27}, "HSE06-D3(BJ)": {"highest_filled": -7.08, "lowest_empty": -1.97}}, "dipole_e_Å": 0.0, "positions_Å": "Sc23 18.87 11.12 12.78; O74 19.23 11.01 10.78; O83 17.01 12.08 12.01; O100 17.41 9.79 13.26; O101 19.23 13.15 13.15; O104 20.63 10.08 13.15"}, {"state": "the surface with 1 CF₃COO on its Sc atom and 1 H on its O atoms", "formula": "Sc₄₈C₂HO₇₄F₃", "other_starts_relaxed_by_dft_lie_higher_by_eV": [0.0, 0.06, 0.06], "bonded_neighbours_Å": {"Sc23": "O100 2.02, O104 2.08, O101 2.11, O74 2.15, O121 2.26, O83 2.27", "H128": "O97 0.96"}, "bonds_that_tie_it_to_the_surface_Å": {"Sc23": [2.02, 2.08, 2.11, 2.15, 2.27]}, "ligands'_bonds_to_metal_atoms_Å": ["CF₃COO: O121–Sc23 2.26, O127–Sc22 2.16"], "rise_from_its_starting_place_Å": 0.13, "bader_charges_e": {"Sc23": 2.12, "O121": -1.25, "O127": -1.29, "sum over the ligands": -0.84}, "gap_eV": {"r²SCAN+rVV10": 4.16, "HSE06-D3(BJ)": 5.14}, "dipole_e_Å": -0.3}, {"state": "the surface with 2 CF₃COO on its Sc atom and 2 H on its O atoms", "formula": "Sc₄₈C₄H₂O₇₆F₆", "other_starts_relaxed_by_dft_lie_higher_by_eV": [0.44, 0.45, 0.57, 0.71], "bonded_neighbours_Å": {"Sc23": "O100 2.03, O83 2.05, O101 2.06, O74 2.10, O123 2.24, O136 2.35", "H121": "O104 0.96", "H122": "O99 0.96"}, "bonds_that_tie_it_to_the_surface_Å": {"Sc23": [2.03, 2.05, 2.06, 2.1]}, "ligands'_bonds_to_metal_atoms_Å": ["CF₃COO: O123–Sc23 2.24, O129–Sc27 2.18", "CF₃COO: O130–Sc37 2.25, O136–Sc23 2.35, O136–Sc43 2.33"], "rise_from_its_starting_place_Å": 0.08, "bader_charges_e": {"Sc23": 2.1, "O123": -1.26, "O129": -1.29, "O130": -1.24, "O136": -1.33, "sum over the ligands": -1.68}, "gap_eV": {"r²SCAN+rVV10": 3.47, "HSE06-D3(BJ)": 4.61}, "band_edges_from_the_vacuum_eV": {"r²SCAN+rVV10": {"highest_filled": -6.77, "lowest_empty": -3.3}, "HSE06-D3(BJ)": {"highest_filled": -7.45, "lowest_empty": -2.84}}, "dipole_e_Å": -0.33, "positions_Å": "Sc23 18.67 11.27 12.86; Sc27 17.38 14.08 12.67; Sc37 20.77 7.77 12.59; Sc43 22.73 10.92 12.76; O74 19.30 10.99 10.88; O83 16.99 12.05 11.98; O99 15.54 7.08 13.73; O100 17.38 9.73 13.17; O101 19.22 13.24 13.01; O104 17.22 4.16 13.86; H121 17.34 4.18 14.81; H122 15.64 7.28 14.67; O123 18.10 11.65 15.00; C124 17.28 12.51 15.33; C125 16.90 12.58 16.83; F126 16.81 13.85 17.25; F127 15.69 12.01 16.99; F128 17.77 11.95 17.60; O129 16.67 13.32 14.59; O130 21.04 8.43 14.73; C131 20.86 9.65 14.75; C132 20.95 10.37 16.12; F133 20.86 11.69 16.00; F134 22.14 10.07 16.66; F135 19.99 9.93 16.93; O136 20.67 10.37 13.69"}, {"state": "CF₃COOH", "formula": "C₂HO₂F₃", "bonded_neighbours_Å": {"H1": "O2 0.97"}, "bader_charges_e": {"H1": 0.61, "O8": -1.18}}]}, "run_times": ["r²SCAN+rVV10 relaxation in our DFT code, with the learned potential PET-MAD choosing the steps, 10 runs (120 to 136 atoms): 40 to 197 s each on 16 vCPUs (AMD EPYC, Intel Xeon 6975P-C).", "r²SCAN+rVV10 single point in our DFT code, with a search for lower electronic states, 10 runs (120 to 136 atoms): 96 to 257 s each on 16 vCPUs (AMD EPYC, Intel Xeon 6975P-C).", "search for low forms with the learned potential PET-MAD and D3(BJ), 6 runs (122 to 136 atoms): 1,977 to 4,262 s each on 16 vCPUs (AMD EPYC, Intel Xeon).", "search for low forms with the learned potential PET-MAD and D3(BJ) (120 atoms): 2,030 s on 32 vCPUs (Intel Xeon).", "rev-vdW-DF2 single point in our DFT code, with a search for lower electronic states, 3 runs (120 to 136 atoms): 44 to 72 s each on 16 vCPUs (AMD EPYC).", "RPBE single point in our DFT code, with a search for lower electronic states, 3 runs (120 to 136 atoms): 34 to 56 s each on 16 vCPUs (AMD EPYC).", "HSE06-D3(BJ) single point in our DFT code, with a search for lower electronic states, 2 runs (120 to 128 atoms): 22 to 25 s each on one H200.", "ωB97M-V single point in our DFT code, with a search for lower electronic states, 2 runs (120 to 128 atoms): 44 to 63 s each on one H200.", "HSE06-D3(BJ) single point in our DFT code, with a search for lower electronic states (136 atoms): 26 s on one H100.", "ωB97M-V single point in our DFT code, with a search for lower electronic states (136 atoms): 54 s on one H100.", "search for a molecule's low forms with the learned potential OrbMol-v2 (8 atoms): 22 s on 8 vCPUs (AMD EPYC).", "r²SCAN+rVV10 relaxation of a molecule in our DFT code, with the learned potential OrbMol-v2 choosing the steps (8 atoms): 20 s on 16 vCPUs (AMD EPYC).", "r²SCAN+rVV10 single point of a molecule in our DFT code, with a search for lower electronic states (8 atoms): 38 s on 8 vCPUs (AMD EPYC).", "rev-vdW-DF2 single point of a molecule in our DFT code, with a search for lower electronic states (8 atoms): 27 s on 8 vCPUs (AMD EPYC).", "RPBE single point of a molecule in our DFT code, with a search for lower electronic states (8 atoms): 14 s on 8 vCPUs (AMD EPYC).", "HSE06-D3(BJ) single point of a molecule in our DFT code, with a search for lower electronic states (8 atoms): 15 s on one H200.", "ωB97M-V single point of a molecule in our DFT code, with a search for lower electronic states (8 atoms): 19 s on one H200."]}